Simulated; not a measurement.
{"formula": "La3SbAsO", "space_group": "P2_1/m", "property": "plasma frequency and Fermi velocity", "method": {"name": "r²SCAN+rVV10", "program": "The DFT code and BoltzTraP2 26.3.1", "known_error": "In our tests on 28 metals, its plasma frequencies missed the measured ones by 13% in the median and were mostly too high, most of all in the magnets Fe and FeSn, at 1.7 and 2.6 times the measured."}, "notes": ["BoltzTraP2 interpolated the bands from 434 irreducible k-points. The sums over the Fermi surface are at 300 K, without spin–orbit coupling. The plasma frequency is Drude's, unscreened. All electrons are taken to have one mean free path λ, which isn't calculated. Correlations that make electrons heavier are left out.", "These are the figures of the magnetic order that is given, and can change much with that order."], "caution": "The crystal's structure or ground state is in some doubt; see the notes after the results.", "structure": {"cell": {"a": 9.089, "b": 4.31, "c": 9.318, "beta": 101.15}, "sites": [["La", "2e", 0.078, 0.25, 0.3308], ["La", "2e", 0.3313, 0.25, 0.9826], ["La", "2e", 0.6102, 0.25, 0.3509], ["Sb", "2e", 0.6693, 0.25, 0.7221], ["As", "2e", 0.1549, 0.25, 0.6594], ["O", "2e", 0.5857, 0.25, 0.0903]], "relaxed_in": "r²SCAN+rVV10", "starting_structure": "a calculated one from the Alexandria database"}, "values": {"plasma_frequency_eV": 2.06, "rms_fermi_velocity_1e5_m_per_s": 3.49, "resistivity_times_mean_free_path_1e-16_ohm_m2": 43.6, "lowest_plasma_frequency_eV": 1.47, "highest_plasma_frequency_eV": 2.3, "resistivity_times_mean_free_path_along_best_axis_1e-16_ohm_m2": 35.8, "resistivity_times_mean_free_path_along_worst_axis_1e-16_ohm_m2": 69.4, "spin_polarisation_of_current_percent": -2}, "ground_state": {"method": "r²SCAN+rVV10", "program": "dft", "energy_above_hull_meV_per_atom": 47, "magnetic_order": "ferromagnetic", "kind_of_order_is_decided_in_this_method": false}, "notes_on_the_results": {"notes": ["The plasma frequency is 2.30 eV at 5° from the normal to the bc plane, 2.29 along b and 1.47 at 5° from c, with a root mean square of 2.06.", "The resistivity times λ is 35.8 × 10⁻¹⁶ Ω m² at 3° from the normal to the bc plane, 37.9 along b and 69.4 at 3° from c, with a harmonic mean of 43.6.", "The mean plasma frequency is 1.44 eV for the majority spin and 1.47 eV for the minority spin, which add in squares. In these sums the two spins have 0.15 and 0.24 states per eV and atom, with root-mean-square velocities of 3.93 and 3.18 × 10⁵ m/s. With one relaxation time, the current's spin polarisation is 2%, in favour of the minority spin.", "The remaining notes are on the crystal's structure and ground state.", "The magnetic order is undecided, since no order with opposed spins was tried. DFT often gives a metal weak moments that the real one lacks, so this one's may not be real."]}, "run_times": {"this_property": ["r²SCAN+rVV10 single point with band energies, 5 runs (12 atoms, 252 k-points, spin-polarised): from 99 s (bands at 64 k-points) to 2.8 min (bands at 434 k-points) on 16 vCPUs (AMD EPYC), summing to 10 min.", "BoltzTraP2, band interpolation and Boltzmann transport, 3 runs (12 atoms, 8 bands): from 2 s (64 irreducible k-points) to 3 s (434 irreducible k-points) on 4 vCPUs (AMD EPYC), summing to 8 s.", "Together these used 2.8 vCPU-hours."]}}